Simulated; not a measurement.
{"series": "Core levels of the products of the adsorption of EtCOOH on the metals, nitrides and oxides that meet in selective deposition", "what_changes": "the surface", "about": "These values are gathered from the members' own records, and the series may have further members that aren't given here. A pair of members is compared in the methods that have both. The methods disagree on it if two put it in opposite orders, each by more than any stated margin, and it's otherwise too close to tell if one is within that margin. Signs are counted likewise. A percentage is null where the mean size is within the margin. Agreement between methods doesn't show that they're right.", "quantities": [{"quantity": "shift from free EtCOOH's O bonded to C, in eV", "methods_and_checks": ["Plane-wave PAW DFT in VASP 6.6.1, as the difference of total energies with and without a core hole, corrected on a surface for the hole's periodic images. Each functional takes the same structure, which r²SCAN+rVV10 in our DFT code relaxed, mostly from a learned potential's proposal. Each element's binding energies are tied to one measured line, so the functionals' agreement on their size shows little, and it's their changes between members that test them. The runs have a frozen core, and on our test molecules r²SCAN's 2p shifts of Al, Si, P and S were on average 6 to 7% larger than all-electron PySCF's, by up to 0.6 eV, and some metals' were off by as large a share or more. A small shift whose initial- and final-state parts nearly cancel can be off by a larger one. A member with unlike atoms of an element gives the sort that its note names. Unless the quantity names an element, that atom can be of another element from one member to the next, as the one that binds comes first. Outside metals each face has its own zero, its vacuum level, so a change of binding energy between faces includes that of their potentials, and spectra wouldn't show it as it stands. Members can differ in their site and coverage, and their own records have the known errors."], "members": [{"member": "bare TiN(100)", "note": "1s of O in C3H5O2, bonded to C, and to Ti of the surface; counted from free EtCOOH's O bonded to C; its sort is unchecked against measurements", "r²SCAN": -3.31, "RPBE": -3.45, "PBEsol": -3.25}, {"member": "Si(100)-(2×1), with one H on each dimer atom", "note": "1s of O in C3H6O2, bonded to C, and to Si of the surface; counted from free EtCOOH's O bonded to C", "HSE06": -1.76}, {"member": "hydroxylated monoclinic HfO₂(-111), with 2.3 terminal OH and 2.3 bridging OH per nm²", "note": "1s of O in C3H5O2, bonded to C, and to Hf of the surface; counted from free EtCOOH's O bonded to C; its sort is unchecked against measurements", "r²SCAN": -0.94, "HSE06": -0.96, "PBEsol": -0.99}, {"member": "amorphous SiO₂ with 4.1 Si–CH₃ per nm²", "note": "1s of O in C3H6O2, bonded to C, and to Si of the surface; counted from free EtCOOH's O bonded to C; its sort is unchecked against measurements", "HSE06": -1.06, "PBEsol": -1.07}, {"member": "α-cristobalite SiO₂(101) with 2.4 OSiMe₃ and 2.4 OH per nm²", "note": "1s of O in C3H6O2, bonded to C, and to Si of the surface; counted from free EtCOOH's O bonded to C; its sort is unchecked against measurements", "HSE06": -1.72, "PBEsol": -1.71}]}, {"quantity": "shift from free EtCOOH's C bonded to 2 O and C, in eV", "methods_and_checks": ["Plane-wave PAW DFT in VASP 6.6.1, as the difference of total energies with and without a core hole, corrected on a surface for the hole's periodic images. Each functional takes the same structure, which r²SCAN+rVV10 in our DFT code relaxed, mostly from a learned potential's proposal. Each element's binding energies are tied to one measured line, so the functionals' agreement on their size shows little, and it's their changes between members that test them. The runs have a frozen core, and on our test molecules r²SCAN's 2p shifts of Al, Si, P and S were on average 6 to 7% larger than all-electron PySCF's, by up to 0.6 eV, and some metals' were off by as large a share or more. A small shift whose initial- and final-state parts nearly cancel can be off by a larger one. A member with unlike atoms of an element gives the sort that its note names. Unless the quantity names an element, that atom can be of another element from one member to the next, as the one that binds comes first. Outside metals each face has its own zero, its vacuum level, so a change of binding energy between faces includes that of their potentials, and spectra wouldn't show it as it stands. Members can differ in their site and coverage, and their own records have the known errors."], "members": [{"member": "bare TiN(100)", "note": "1s of C in C3H5O2, bonded to 2 O and C; counted from free EtCOOH's C bonded to 2 O and C; its sort is unchecked against measurements", "r²SCAN": -4.66, "RPBE": -4.7, "PBEsol": -4.48}, {"member": "Si(100)-(2×1), with one H on each dimer atom", "note": "1s of C in C3H6O2, bonded to 2 O and C, and to Si of the surface; counted from free EtCOOH's C bonded to 2 O and C", "r²SCAN": -3.14, "HSE06": -3.28, "PBEsol": -3.02}, {"member": "hydroxylated monoclinic HfO₂(-111), with 2.3 terminal OH and 2.3 bridging OH per nm²", "note": "1s of C in C3H5O2, bonded to 2 O and C; counted from free EtCOOH's C bonded to 2 O and C; its own record has a doubt; its sort is unchecked against measurements. Its energy was slow to settle, probably as electrons drifted into a level that the hole pulls down, so every functional's value may include some or all of that transfer.", "HSE06": -1.12, "PBEsol": -1.29}, {"member": "amorphous SiO₂ with 4.1 Si–CH₃ per nm²", "note": "1s of C in C3H6O2, bonded to 2 O and C, and to C of the surface; counted from free EtCOOH's C bonded to 2 O and C; its sort is unchecked against measurements", "r²SCAN": -1.9, "HSE06": -2.0, "PBEsol": -1.82}, {"member": "α-cristobalite SiO₂(101) with 2.4 OSiMe₃ and 2.4 OH per nm²", "note": "1s of C in C3H6O2, bonded to 2 O and C, and to C of the surface; counted from free EtCOOH's C bonded to 2 O and C; its sort is unchecked against measurements", "r²SCAN": -2.37, "HSE06": -2.49, "PBEsol": -2.3}]}, {"quantity": "shift from free EtCOOH's C bonded to 2 H and 2 C, in eV", "methods_and_checks": ["Plane-wave PAW DFT in VASP 6.6.1, as the difference of total energies with and without a core hole, corrected on a surface for the hole's periodic images. Each functional takes the same structure, which r²SCAN+rVV10 in our DFT code relaxed, mostly from a learned potential's proposal. Each element's binding energies are tied to one measured line, so the functionals' agreement on their size shows little, and it's their changes between members that test them. The runs have a frozen core, and on our test molecules r²SCAN's 2p shifts of Al, Si, P and S were on average 6 to 7% larger than all-electron PySCF's, by up to 0.6 eV, and some metals' were off by as large a share or more. A small shift whose initial- and final-state parts nearly cancel can be off by a larger one. A member with unlike atoms of an element gives the sort that its note names. Unless the quantity names an element, that atom can be of another element from one member to the next, as the one that binds comes first. Outside metals each face has its own zero, its vacuum level, so a change of binding energy between faces includes that of their potentials, and spectra wouldn't show it as it stands. Members can differ in their site and coverage, and their own records have the known errors."], "members": [{"member": "bare TiN(100)", "note": "1s of C in C3H5O2, bonded to 2 H and 2 C; counted from free EtCOOH's C bonded to 2 H and 2 C; its own record has a doubt; its sort is unchecked against measurements. With a hole in every cell the work function is under 2 eV, so the species probably draws too many electrons.", "r²SCAN": -2.46, "RPBE": -2.59, "PBEsol": -2.45}, {"member": "Si(100)-(2×1), with one H on each dimer atom", "note": "1s of C in C3H6O2, bonded to 2 H and 2 C; counted from free EtCOOH's C bonded to 2 H and 2 C", "r²SCAN": -1.72, "HSE06": -1.76, "PBEsol": -1.72}, {"member": "hydroxylated monoclinic HfO₂(-111), with 2.3 terminal OH and 2.3 bridging OH per nm²", "note": "1s of C in C3H5O2, bonded to 2 H and 2 C; counted from free EtCOOH's C bonded to 2 H and 2 C; its sort is unchecked against measurements", "r²SCAN": -0.84, "HSE06": -0.82, "PBEsol": -0.9}, {"member": "amorphous SiO₂ with 4.1 Si–CH₃ per nm²", "note": "1s of C in C3H6O2, bonded to 2 H and 2 C; counted from free EtCOOH's C bonded to 2 H and 2 C; its sort is unchecked against measurements", "r²SCAN": -1.47, "HSE06": -1.48, "PBEsol": -1.49}, {"member": "α-cristobalite SiO₂(101) with 2.4 OSiMe₃ and 2.4 OH per nm²", "note": "1s of C in C3H6O2, bonded to 2 H and 2 C; counted from free EtCOOH's C bonded to 2 H and 2 C; its sort is unchecked against measurements", "r²SCAN": -2.0, "HSE06": -2.03, "PBEsol": -2.02}], "agreement": {"margin": 0.1, "all methods": {"on_each_member's_sign": {"agree": 5, "disagree": 0}, "on_each_pair's_order": {"agree": 10, "disagree": 0}}, "PBEsol against r²SCAN": {"on_each_member's_sign": {"agree": 5, "disagree": 0}, "on_each_pair's_order": {"agree": 10, "disagree": 0}, "mean_difference": -0.018, "mean_absolute_difference_as_percent_of_the_mean_size": 1.3, "mean_absolute_difference_in_changes_between_members_as_percent_of_their_mean_size": 4.2}, "HSE06 against r²SCAN": {"on_each_member's_sign": {"agree": 4, "disagree": 0}, "on_each_pair's_order": {"agree": 6, "disagree": 0}, "mean_difference": -0.015, "mean_absolute_difference_as_percent_of_the_mean_size": 1.7, "mean_absolute_difference_in_changes_between_members_as_percent_of_their_mean_size": 5.4}}}, {"quantity": "shift from free EtCOOH's C bonded to 3 H and C, in eV", "methods_and_checks": ["Plane-wave PAW DFT in VASP 6.6.1, as the difference of total energies with and without a core hole, corrected on a surface for the hole's periodic images. Each functional takes the same structure, which r²SCAN+rVV10 in our DFT code relaxed, mostly from a learned potential's proposal. Each element's binding energies are tied to one measured line, so the functionals' agreement on their size shows little, and it's their changes between members that test them. The runs have a frozen core, and on our test molecules r²SCAN's 2p shifts of Al, Si, P and S were on average 6 to 7% larger than all-electron PySCF's, by up to 0.6 eV, and some metals' were off by as large a share or more. A small shift whose initial- and final-state parts nearly cancel can be off by a larger one. A member with unlike atoms of an element gives the sort that its note names. Unless the quantity names an element, that atom can be of another element from one member to the next, as the one that binds comes first. Outside metals each face has its own zero, its vacuum level, so a change of binding energy between faces includes that of their potentials, and spectra wouldn't show it as it stands. Members can differ in their site and coverage, and their own records have the known errors."], "members": [{"member": "bare TiN(100)", "note": "1s of C in C3H5O2, bonded to 3 H and C; counted from free EtCOOH's C bonded to 3 H and C; its own record has a doubt; its sort is unchecked against measurements. With a hole in every cell the work function is under 2 eV, so the species probably draws too many electrons.", "r²SCAN": -1.97, "RPBE": -2.2, "PBEsol": -1.99}, {"member": "Si(100)-(2×1), with one H on each dimer atom", "note": "1s of C in C3H6O2, bonded to 3 H and C; counted from free EtCOOH's C bonded to 3 H and C", "r²SCAN": -0.96, "HSE06": -0.99, "PBEsol": -0.98}, {"member": "hydroxylated monoclinic HfO₂(-111), with 2.3 terminal OH and 2.3 bridging OH per nm²", "note": "1s of C in C3H5O2, bonded to 3 H and C; counted from free EtCOOH's C bonded to 3 H and C; its sort is unchecked against measurements", "r²SCAN": -0.62, "HSE06": -0.6, "PBEsol": -0.69}, {"member": "amorphous SiO₂ with 4.1 Si–CH₃ per nm²", "note": "1s of C in C3H6O2, bonded to 3 H and C; counted from free EtCOOH's C bonded to 3 H and C; its sort is unchecked against measurements", "r²SCAN": -1.12, "HSE06": -1.13, "PBEsol": -1.17}, {"member": "α-cristobalite SiO₂(101) with 2.4 OSiMe₃ and 2.4 OH per nm²", "note": "1s of C in C3H6O2, bonded to 3 H and C; counted from free EtCOOH's C bonded to 3 H and C; its sort is unchecked against measurements", "r²SCAN": -1.78, "HSE06": -1.81, "PBEsol": -1.83}], "agreement": {"margin": 0.1, "all methods": {"on_each_member's_sign": {"agree": 5, "disagree": 0}, "on_each_pair's_order": {"agree": 10, "disagree": 0}}, "PBEsol against r²SCAN": {"on_each_member's_sign": {"agree": 5, "disagree": 0}, "on_each_pair's_order": {"agree": 10, "disagree": 0}, "mean_difference": -0.042, "mean_absolute_difference_as_percent_of_the_mean_size": 3.3, "mean_absolute_difference_in_changes_between_members_as_percent_of_their_mean_size": 3.7}, "HSE06 against r²SCAN": {"on_each_member's_sign": {"agree": 4, "disagree": 0}, "on_each_pair's_order": {"agree": 6, "disagree": 0}, "mean_difference": -0.0125, "mean_absolute_difference_as_percent_of_the_mean_size": 2.0, "mean_absolute_difference_in_changes_between_members_as_percent_of_their_mean_size": 4.7}}}, {"quantity": "shift from the substrate's own line, of a surface atom that the species has changed, in eV", "methods_and_checks": ["Plane-wave PAW DFT in VASP 6.6.1, as the difference of total energies with and without a core hole, corrected on a surface for the hole's periodic images. Each functional takes the same structure, which r²SCAN+rVV10 in our DFT code relaxed, mostly from a learned potential's proposal. Each element's binding energies are tied to one measured line, so the functionals' agreement on their size shows little, and it's their changes between members that test them. The runs have a frozen core, and on our test molecules r²SCAN's 2p shifts of Al, Si, P and S were on average 6 to 7% larger than all-electron PySCF's, by up to 0.6 eV, and some metals' were off by as large a share or more. A small shift whose initial- and final-state parts nearly cancel can be off by a larger one. A member with unlike atoms of an element gives the sort that its note names. Unless the quantity names an element, that atom can be of another element from one member to the next, as the one that binds comes first. Outside metals each face has its own zero, its vacuum level, so a change of binding energy between faces includes that of their potentials, and spectra wouldn't show it as it stands. Members can differ in their site and coverage, and their own records have the known errors."], "members": [{"member": "bare TiN(100)", "note": "2p3/2 of surface Ti bonded to 5 N, and to O of the species; its sort is unchecked against measurements", "r²SCAN": 0.41, "RPBE": 0.34, "PBEsol": 0.33}, {"member": "Si(100)-(2×1), with one H on each dimer atom", "note": "2p3/2 of surface Si bonded to H and 2 Si, and to O of the species", "r²SCAN": 1.15, "HSE06": 1.13, "PBEsol": 1.0}, {"member": "hydroxylated monoclinic HfO₂(-111), with 2.3 terminal OH and 2.3 bridging OH per nm²", "note": "4f7/2 of surface Hf bonded to 6 O, and to O of the species; its sort is unchecked against measurements", "r²SCAN": 0.12, "HSE06": 0.14, "PBEsol": 0.11}, {"member": "amorphous SiO₂ with 4.1 Si–CH₃ per nm²", "note": "2p3/2 of surface Si bonded to 3 O, and to O of the species; its sort is unchecked against measurements", "r²SCAN": -0.21, "HSE06": -0.19, "PBEsol": -0.19}, {"member": "α-cristobalite SiO₂(101) with 2.4 OSiMe₃ and 2.4 OH per nm²", "note": "2p3/2 of surface Si bonded to O and 2 C, and to O of the species; its sort is unchecked against measurements", "PBEsol": -1.54}]}, {"quantity": "O 1s binding energy from the clean face's vacuum level, in eV", "methods_and_checks": ["Plane-wave PAW DFT in VASP 6.6.1, as the difference of total energies with and without a core hole, corrected on a surface for the hole's periodic images. Each functional takes the same structure, which r²SCAN+rVV10 in our DFT code relaxed, mostly from a learned potential's proposal. Each element's binding energies are tied to one measured line, so the functionals' agreement on their size shows little, and it's their changes between members that test them. The runs have a frozen core, and on our test molecules r²SCAN's 2p shifts of Al, Si, P and S were on average 6 to 7% larger than all-electron PySCF's, by up to 0.6 eV, and some metals' were off by as large a share or more. A small shift whose initial- and final-state parts nearly cancel can be off by a larger one. A member with unlike atoms of an element gives the sort that its note names. Unless the quantity names an element, that atom can be of another element from one member to the next, as the one that binds comes first. Outside metals each face has its own zero, its vacuum level, so a change of binding energy between faces includes that of their potentials, and spectra wouldn't show it as it stands. Members can differ in their site and coverage, and their own records have the known errors."], "members": [{"member": "Si(100)-(2×1), with one H on each dimer atom", "note": "1s of O in C3H6O2, bonded to C, and to Si of the surface", "r²SCAN": 536.37, "HSE06": 536.3, "PBEsol": 536.43}, {"member": "hydroxylated monoclinic HfO₂(-111), with 2.3 terminal OH and 2.3 bridging OH per nm²", "note": "1s of O in C3H5O2, bonded to C, and to Hf of the surface; its sort is unchecked against measurements", "r²SCAN": 537.12, "HSE06": 537.1, "PBEsol": 537.14}, {"member": "amorphous SiO₂ with 4.1 Si–CH₃ per nm²", "note": "1s of O in C3H6O2, bonded to C, and to Si of the surface; its sort is unchecked against measurements", "r²SCAN": 537.01, "HSE06": 537.0, "PBEsol": 537.05}, {"member": "α-cristobalite SiO₂(101) with 2.4 OSiMe₃ and 2.4 OH per nm²", "note": "1s of O in C3H6O2, bonded to C, and to Si of the surface; its sort is unchecked against measurements", "r²SCAN": 536.37, "HSE06": 536.34, "PBEsol": 536.42}], "agreement": {"margin": 0.1, "all methods": {"on_each_member's_sign": {"agree": 4, "disagree": 0}, "on_each_pair's_order": {"agree": 4, "disagree": 0, "too_close_to_tell": 2}}, "HSE06 against r²SCAN": {"on_each_member's_sign": {"agree": 4, "disagree": 0}, "on_each_pair's_order": {"agree": 4, "disagree": 0, "too_close_to_tell": 2}, "mean_difference": -0.0325, "mean_absolute_difference_as_percent_of_the_mean_size": 0.0, "mean_absolute_difference_in_changes_between_members_as_percent_of_their_mean_size": 6.6}, "PBEsol against r²SCAN": {"on_each_member's_sign": {"agree": 4, "disagree": 0}, "on_each_pair's_order": {"agree": 4, "disagree": 0, "too_close_to_tell": 2}, "mean_difference": 0.0425, "mean_absolute_difference_as_percent_of_the_mean_size": 0.0, "mean_absolute_difference_in_changes_between_members_as_percent_of_their_mean_size": 4.5}}}, {"quantity": "C 1s binding energy from the clean face's vacuum level, in eV", "methods_and_checks": ["Plane-wave PAW DFT in VASP 6.6.1, as the difference of total energies with and without a core hole, corrected on a surface for the hole's periodic images. Each functional takes the same structure, which r²SCAN+rVV10 in our DFT code relaxed, mostly from a learned potential's proposal. Each element's binding energies are tied to one measured line, so the functionals' agreement on their size shows little, and it's their changes between members that test them. The runs have a frozen core, and on our test molecules r²SCAN's 2p shifts of Al, Si, P and S were on average 6 to 7% larger than all-electron PySCF's, by up to 0.6 eV, and some metals' were off by as large a share or more. A small shift whose initial- and final-state parts nearly cancel can be off by a larger one. A member with unlike atoms of an element gives the sort that its note names. Unless the quantity names an element, that atom can be of another element from one member to the next, as the one that binds comes first. Outside metals each face has its own zero, its vacuum level, so a change of binding energy between faces includes that of their potentials, and spectra wouldn't show it as it stands. Members can differ in their site and coverage, and their own records have the known errors."], "members": [{"member": "Si(100)-(2×1), with one H on each dimer atom", "note": "1s of C in C3H6O2, bonded to 2 O and C, and to Si of the surface", "r²SCAN": 291.83, "HSE06": 291.92, "PBEsol": 291.86}, {"member": "hydroxylated monoclinic HfO₂(-111), with 2.3 terminal OH and 2.3 bridging OH per nm²", "note": "1s of C in C3H5O2, bonded to 2 O and C; its own record has a doubt; its sort is unchecked against measurements. Its energy was slow to settle, probably as electrons drifted into a level that the hole pulls down, so every functional's value may include some or all of that transfer.", "HSE06": 294.07, "PBEsol": 293.58}, {"member": "amorphous SiO₂ with 4.1 Si–CH₃ per nm²", "note": "1s of C in C3H6O2, bonded to 2 O and C, and to C of the surface; its sort is unchecked against measurements", "r²SCAN": 293.07, "HSE06": 293.2, "PBEsol": 293.05}, {"member": "α-cristobalite SiO₂(101) with 2.4 OSiMe₃ and 2.4 OH per nm²", "note": "1s of C in C3H6O2, bonded to 2 O and C, and to C of the surface; its sort is unchecked against measurements", "r²SCAN": 292.6, "HSE06": 292.7, "PBEsol": 292.58}]}, {"quantity": "shift from free EtCOOH's O bonded to H and C, in eV", "methods_and_checks": ["Plane-wave PAW DFT in VASP 6.6.1, as the difference of total energies with and without a core hole, corrected on a surface for the hole's periodic images. Each functional takes the same structure, which r²SCAN+rVV10 in our DFT code relaxed, mostly from a learned potential's proposal. Each element's binding energies are tied to one measured line, so the functionals' agreement on their size shows little, and it's their changes between members that test them. The runs have a frozen core, and on our test molecules r²SCAN's 2p shifts of Al, Si, P and S were on average 6 to 7% larger than all-electron PySCF's, by up to 0.6 eV, and some metals' were off by as large a share or more. A small shift whose initial- and final-state parts nearly cancel can be off by a larger one. A member with unlike atoms of an element gives the sort that its note names. Unless the quantity names an element, that atom can be of another element from one member to the next, as the one that binds comes first. Outside metals each face has its own zero, its vacuum level, so a change of binding energy between faces includes that of their potentials, and spectra wouldn't show it as it stands. Members can differ in their site and coverage, and their own records have the known errors."], "members": [{"member": "Si(100)-(2×1), with one H on each dimer atom", "note": "1s of O in C3H6O2, bonded to H and C; counted from free EtCOOH's O bonded to H and C", "r²SCAN": -2.47, "HSE06": -2.52, "PBEsol": -2.47}, {"member": "amorphous SiO₂ with 4.1 Si–CH₃ per nm²", "note": "1s of O in C3H6O2, bonded to H and C; counted from free EtCOOH's O bonded to H and C; its sort is unchecked against measurements", "r²SCAN": -2.11, "HSE06": -2.12, "PBEsol": -2.12}, {"member": "α-cristobalite SiO₂(101) with 2.4 OSiMe₃ and 2.4 OH per nm²", "note": "1s of O in C3H6O2, bonded to H and C; counted from free EtCOOH's O bonded to H and C; its sort is unchecked against measurements", "r²SCAN": -2.37, "HSE06": -2.4, "PBEsol": -2.39}], "agreement": {"margin": 0.1, "all methods": {"on_each_member's_sign": {"agree": 3, "disagree": 0}, "on_each_pair's_order": {"agree": 2, "disagree": 0, "too_close_to_tell": 1}}, "HSE06 against r²SCAN": {"on_each_member's_sign": {"agree": 3, "disagree": 0}, "on_each_pair's_order": {"agree": 2, "disagree": 0, "too_close_to_tell": 1}, "mean_difference": -0.03, "mean_absolute_difference_as_percent_of_the_mean_size": 1.3, "mean_absolute_difference_in_changes_between_members_as_percent_of_their_mean_size": 11.1}, "PBEsol against r²SCAN": {"on_each_member's_sign": {"agree": 3, "disagree": 0}, "on_each_pair's_order": {"agree": 2, "disagree": 0, "too_close_to_tell": 1}, "mean_difference": -0.01, "mean_absolute_difference_as_percent_of_the_mean_size": 0.4, "mean_absolute_difference_in_changes_between_members_as_percent_of_their_mean_size": 5.6}}}]}